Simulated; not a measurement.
{"formula": "KLa5C2Cl10", "space_group": "P2_1/c", "property": "effective masses", "method": {"name": "r²SCAN+rVV10 without spin–orbit coupling or phonons, as the bare bands' conductivity masses, averaged over each edge's carriers at 300 K", "program": "The DFT code and BoltzTraP2 26.3.1"}, "notes": ["A carrier's mass is the harmonic mean over directions.", "The distance to the next band is the least at one k-point, among the states within 0.1 eV of the edge.", "A density-of-states mass gives the effective density of states at 300 K, and can lie under the conductivity mass where a band isn't parabolic.", "Values are capped at 50 mₑ. A heavier mass is only rough, and the interpolation's noise can make it far too light.", "Coordinates of k are in the reciprocal axes of the conventional cell.", "The remaining notes are on the crystal's structure and ground state.", "The gap of a halide in r²SCAN+rVV10 is typically 25 to 35% too narrow, by our tests."], "caution": "Some of these results are doubtful; see the notes after them.", "structure": {"cell": {"a": 8.531, "b": 15.013, "c": 17.041, "beta": 119.6}, "sites": [["K", "4e", 0.016, 0.0511, 0.2638], ["La", "4e", 0.0351, 0.2329, 0.9579], ["La", "4e", 0.3247, 0.0577, 0.5769], ["La", "4e", 0.3357, 0.0316, 0.0846], ["La", "4e", 0.3816, 0.2432, 0.2314], ["La", "4e", 0.4138, 0.7399, 0.4409], ["C", "4e", 0.3357, 0.1887, 0.0816], ["C", "4e", 0.3318, 0.2132, 0.5819], ["Cl", "4e", 0.0097, 0.547, 0.5902], ["Cl", "4e", 0.0115, 0.7251, 0.3766], ["Cl", "4e", 0.0435, 0.5818, 0.0685], ["Cl", "4e", 0.238, 0.738, 0.2434], ["Cl", "4e", 0.259, 0.2218, 0.3724], ["Cl", "4e", 0.2929, 0.0726, 0.737], ["Cl", "4e", 0.3355, 0.5521, 0.4174], ["Cl", "4e", 0.3309, 0.5696, 0.9325], ["Cl", "4e", 0.3441, 0.6827, 0.5891], ["Cl", "4e", 0.3914, 0.0537, 0.2682]], "relaxed_in": "r²SCAN+rVV10", "starting_structure": "a measured one from the Crystallography Open Database"}, "values": {"electron_mass_mₑ": 24, "electron_masses_by_direction_mₑ": {"along b": 12, "at 7° from a": 33, "at 7° from the normal to the ab plane": "over 50"}, "electron_density_of_states_mass_mₑ": 12, "effective_density_of_conduction_states_at_300_K_per_cm3": 1.1e+21, "conduction_bottom_at": "zone-boundary point k = (0.5, 0, 0)", "distance_to_the_next_conduction_band_eV": 0.0, "hole_mass_mₑ": 26, "hole_masses_by_direction_mₑ": {"at 2° from a": 16, "along b": 35, "at 2° from the normal to the ab plane": 42}, "hole_density_of_states_mass_mₑ": 16, "effective_density_of_valence_states_at_300_K_per_cm3": 1.5e+21, "valence_top_at": "Γ", "distance_to_the_next_valence_band_eV": 0.0}, "ground_state": {"method": "r²SCAN+rVV10", "program": "dft", "energy_above_hull_meV_per_atom": 0, "magnetic_order": "none"}, "notes_on_the_results": {"notes": ["The conduction band comes within 0.02 eV of its bottom at Γ too.", "Electrons, whose edge lies at the zone-boundary point k = (0.5, 0, 0): 12.4 mₑ along b, 33.4 at 7° from a and 62 at 7° from the normal to the ab plane, with a harmonic mean of 23.6. Their band comes within 0.02 eV of that edge at Γ, where the gap counts as direct. Their density-of-states mass, with all bands and valleys, is 12.5 mₑ. At the edge's own wavevector, the next band lies 0.03 eV higher. Among the states within 0.1 eV of the edge, that vertical distance falls to zero.", "The interpolation failed our checks on a uniform k-mesh of 45 points, so these masses are from one of 84, with any finer points near the band edges."], "on_the_method": {"known_error": "We have no test on bands as narrow as its electrons' and holes', whose masses depend strongly on the functional, and whose real carriers often hop as small polarons."}}, "run_times": {"this_property": ["r²SCAN+rVV10 single point with band energies, 11 runs (72 atoms, 6 k-points): from 20 s (bands at 1 k-point) to 26 min (bands at 320 k-points) on 16 vCPUs, summing to 2.0 h.", "BoltzTraP2, band interpolation and Boltzmann transport, 2 runs (72 atoms, 72 bands): 6 s (81 irreducible k-points) and 10 s (501 irreducible k-points) on 4 vCPUs (AMD EPYC).", "Together these used 33 vCPU-hours."]}}